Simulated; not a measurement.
{"formula": "In3AlAs4", "space_group": "P-43m", "property": "a dopant's or impurity's charge states, levels and formation energy", "of": {"defect": "Sn on In's site"}, "series": ["Guests on In's site in In3AlAs4 (P-43m)", "Sn on In's site in different crystals"], "results": {"r²SCAN+rVV10": {"method": {"name": "r²SCAN+rVV10 supercell at one k-point, searched from several starting structures in PBEsol, corrected for its size, and set against HSE06's band edges, with the energies of the states that are stable or nearly so from a larger supercell of 96 atoms at four k-points", "program": "VASP 6.6.1 for the supercells and the alignment of the band edges, and our DFT code for the host's permittivities, gap in HSE06 and competing phases, with our own scripts for the search, the relaxations and the size correction", "known_error": "As it's run here, 16 levels of single donors were 0.12 eV from measured ones on average, or 39% of their mean depth. It gave no value for 4 more, which may be the harder ones. The tests of the method as it's run here weren't blind: the calculation, and our rules for which values count, were refined after results on those cases had been seen, though nothing was fitted to them. With earlier builds and no larger supercell, a blind test missed our pass mark on 20 donors, whose depths were 0.15 eV from measured ones on average (75% of the mean depth). Formation energies were checked only for 8 interstitial 3d metals in Si, and were 0.43 eV (16%) from measured ones on average, and mostly too low.", "formation_energies": "They are VASP's, all lowered by 0.01 eV, which is our DFT code's difference from it on single points at a charge of +1, each with its own elements. That is because VASP's PAW files here are lighter."}, "values": {"host_band_gap_in_HSE06_eV": 1.04, "stable_charges": [1, 0], "transition_levels": [{"charges": "+1/0", "rests_on": "a hydrogen-like model with r²SCAN's band mass", "above_valence_band_eV": 1.03, "below_conduction_band_eV": 0.0, "kind": "shallow donor"}], "formation_energy_with_fermi_level_at_valence_band_top_eV": {"+1": -0.65, "0": 0.38}, "formation_energy_with_fermi_level_in_mid_gap_eV": -0.13, "growth_for_these_energies": {"favours_the_defect": "most", "chemical_potentials_from_elements_at_0_K_eV": {"Sn": -0.18, "In": -0.72}, "in_equilibrium_with": ["the phases into which the crystal would decompose, in its place", "solid SnAs from the Materials Project", "solid InAs from the Materials Project"]}}, "bader_charges": {"method": "Bader's partition of r²SCAN+rVV10's density in our DFT code, on VASP's structures and spins, in units of e. They are usually much smaller than formal charges.", "by_the_cell's_charge": {"+1": {"guest": 0.86, "atom_that_it_replaces": 0.84, "nearest_neighbours": [{"element": "As", "count": 4, "mean_charge": -1.06, "in_the_perfect_crystal": -1.15}]}}}, "second_code": {"method": "Our DFT code repeated the stable states in r²SCAN+rVV10 as single points on VASP's structures and spins, with its own PAW files and its own energies of the elements. It then searched each for a lower electronic state, with the spin free and the atoms held. The structures, the band edges, any change in a larger supercell and any hydrogen-like estimate are taken from the first calculation, so those aren't checked.", "formation_energy_from_the_elements_in_mid_gap": {"VASP_eV": 0.42, "dft_eV": 0.41, "difference_as_percent": -2.1}, "search_by_charge": {"+1": "It found no state more than 0.05 eV lower."}}}, "HSE06": {"method": {"name": "HSE06 supercell at one k-point, with the atoms relaxed from where r²SCAN+rVV10 left them after a search in PBEsol, and corrected for its size, with r²SCAN+rVV10's changes of energy in a larger supercell of 96 atoms at four k-points", "program": "Our DFT code, after the semilocal runs in VASP 6.6.1, with our own scripts for the search, the relaxations and the size correction", "known_error": "As it's run here, 19 levels of single donors were 0.10 eV from measured ones on average, or 32% of their mean depth. It gave no value for 1 more, which may be the harder ones. The tests of the method as it's run here weren't blind: the calculation, and our rules for which values count, were refined after results on those cases had been seen, though nothing was fitted to them. With an earlier build of VASP, no larger supercell and the atoms held, a blind test missed our pass mark on 20 donors, whose depths were 0.13 eV from measured ones on average (59% of the mean depth)."}, "values": {"host_band_gap_eV": 1.04, "stable_charges": [1, 0], "transition_levels": [{"charges": "+1/0", "rests_on": "a hydrogen-like model with r²SCAN's band mass", "above_valence_band_eV": 1.04, "below_conduction_band_eV": 0.0, "kind": "shallow donor"}]}}, "DD-RSH-CAM": {"method": {"name": "DD-RSH-CAM supercell at one k-point, with the atoms relaxed from where r²SCAN+rVV10 left them after a search in PBEsol, and corrected for its size, with r²SCAN+rVV10's changes of energy in a larger supercell of 96 atoms at four k-points", "program": "Our DFT code, after the semilocal runs in VASP 6.6.1, with our own scripts for the search, the relaxations and the size correction", "known_error": "As it's run here, 20 levels of single donors were 0.15 eV from measured ones on average, or 50% of their mean depth, and mostly too deep. The tests of the method as it's run here weren't blind: the calculation, and our rules for which values count, were refined after results on those cases had been seen, though nothing was fitted to them. With an earlier build of VASP, no larger supercell and the atoms held, a blind test missed our pass mark on 17 donors, whose depths were 0.19 eV from measured ones on average (79% of the mean depth)."}, "values": {"host_band_gap_eV": 1.15, "stable_charges": [1, 0], "transition_levels": [{"charges": "+1/0", "rests_on": "a hydrogen-like model with r²SCAN's band mass", "above_valence_band_eV": 1.15, "below_conduction_band_eV": 0.0, "kind": "shallow donor"}]}}}, "agreement": "The functionals r²SCAN+rVV10, HSE06 and DD-RSH-CAM agree that this defect can turn positive (a donor level), and that it is stable at a charge of +1 and 0. A level counts here however deep it is, and needn't dope the crystal. The one level that can be compared is (+1/0): r²SCAN+rVV10, HSE06 and DD-RSH-CAM make it shallow by the same hydrogen-like model, and differ by 1% of the gap. These results aren't independent: the hybrids start from r²SCAN+rVV10's structures and spins, or from each other's, and try no other charge, and r²SCAN+rVV10 takes HSE06's band edges.", "formation_energy_from_the_elements_in_mid_gap": {"about": "The guest comes from its element at 0 K, and any atom that it replaces returns to its own, so no compound limits their chemical potentials. The Fermi level is in the middle of HSE06's gap, and each method has its own lowest charge there. The elements have r²SCAN's structures and magnetic orders in each method, but for weak moments and moves worth under 0.05 eV, and any change that r²SCAN found in a larger supercell is added in each. Unless it's noted otherwise, the r²SCAN and rev-vdW-DF2 values are VASP's, shifted by our DFT code's difference from it on single points in r²SCAN. The HSE06 value comes from the same code and supercells as its levels, with no dispersion forces. The rev-vdW-DF2 value comes from single points in VASP on r²SCAN's structures and spins, at each charge within 0.5 eV of the lowest in r²SCAN. HSE06's and rev-vdW-DF2's formation energies haven't been checked against measurements.", "r²SCAN+rVV10": {"program": "VASP, shifted towards our DFT code", "charge": 1, "energy_eV": 0.41}, "HSE06": {"program": "our DFT code", "charge": 1, "energy_eV": 0.37, "by_charge_with_fermi_level_at_valence_band_top_eV": {"+1": -0.15}}, "rev-vdW-DF2": {"program": "VASP, shifted towards our DFT code", "charge": 1, "energy_eV": 0.21}, "agreement": {"on_the_sign": "they agree", "spread_eV": 0.2, "spread_as_percent_of_the_mean_size": 61}}, "explaining_quantities": {"about": "These are for the first supercell, and the charges that came out stable, except those whose energy is only an estimate. Each functional relaxes from the last one's structure, and stops once it's predicted to gain under 8 meV more (16 in r²SCAN, after its first step), so distances may be a few hundredths of an Å off its own minimum, or still the last one's. One k-point can split bonds that should be equal, by as much as 6% for a soft centre in a narrow gap, and so a splitting of that size doesn't show a real distortion. A guest's move off its site may be false too. Orbitals are Kohn–Sham ones at the supercell's one k-point, which misses the band edges, and count from that functional's own valence-band top with no correction for the cell's charge, so they aren't transition levels. The nearest atoms needn't all be bonded.", "host_band_edges_on_r²SCAN+rVV10's_structure_with_the_mean_potentials_aligned": {"r²SCAN+rVV10": {"valence_band_top_eV": 0.0, "conduction_band_bottom_eV": 0.74}, "HSE06": {"valence_band_top_eV": -0.17, "conduction_band_bottom_eV": 0.87}}, "host_static_permittivity_in_r²SCAN_principal_values": [13.6, 13.6, 13.6], "r²SCAN+rVV10": {"moments_and_shares": "within VASP's atomic spheres", "nearest_atoms_of_the_replaced_atom_Å": {"As": [2.62, 2.62, 2.62, 2.63]}, "by_charge": {"+1": {"no_atom_moved_in_this_functional": true, "nearest_atoms_Å": {"As": [2.62, 2.62, 2.62, 2.62]}, "guest_off_its_site_Å": 0.01, "largest_move_of_a_host_atom_Å": 0.05, "the_cell's_moment_μB": 0, "highest_filled_orbital": {"eV": -0.53, "percent_on_the_guest": 0}, "lowest_empty_orbital": {"eV": 1.66, "percent_on_the_guest": 24}}}}, "HSE06": {"moments_and_shares": "Hirshfeld's and Voronoi's, in our DFT code", "nearest_atoms_of_the_replaced_atom_Å": {"As": [2.62, 2.62, 2.62, 2.63]}, "by_charge": {"+1": {"no_atom_moved_in_this_functional": true, "nearest_atoms_Å": {"As": [2.62, 2.62, 2.62, 2.62]}, "guest_off_its_site_Å": 0.01, "largest_move_of_a_host_atom_Å": 0.05, "the_cell's_moment_μB": 0, "highest_filled_orbital": {"eV": -0.58, "percent_on_the_guest": 0}, "lowest_empty_orbital": {"eV": 2.05, "percent_on_the_guest": 13}}}}, "DD-RSH-CAM": {"moments_and_shares": "Hirshfeld's and Voronoi's, in our DFT code", "nearest_atoms_of_the_replaced_atom_Å": {"As": [2.62, 2.62, 2.62, 2.63]}, "by_charge": {"+1": {"no_atom_moved_in_this_functional": true, "nearest_atoms_Å": {"As": [2.62, 2.62, 2.62, 2.62]}, "guest_off_its_site_Å": 0.01, "largest_move_of_a_host_atom_Å": 0.05, "the_cell's_moment_μB": 0, "highest_filled_orbital": {"eV": -0.57, "percent_on_the_guest": 0}, "lowest_empty_orbital": {"eV": 2.13, "percent_on_the_guest": 13}}}}}, "structure": {"host": {"relaxed_in": "r²SCAN+rVV10", "relaxed_by": "our DFT code", "cell": {"a": 5.973}, "sites": [["In", "3c", 0, 0.5, 0.5], ["Al", "1a", 0, 0, 0], ["As", "4e", 0.2392, 0.2392, 0.2392]], "starting_structure": "an ordered model of a disordered alloy, made by putting other elements into a structure from the Materials Project or the Crystallography Open Database and relaxing it with the learned potential PET-OMat"}, "defect_in_r²SCAN+rVV10": {"supercell_vectors_Å": [[-5.973, -5.973, 5.973], [-5.973, 5.973, 5.973], [-5.973, 0.0, -11.945]], "the_16_nearest_atoms_from_the_guest_by_charge_Å": {"+1": [["As", -1.45, 1.54, -1.54], ["As", 1.44, 1.55, 1.55], ["As", -1.45, -1.54, 1.55], ["As", 1.44, -1.55, -1.55], ["Al", -0.05, -2.97, -2.98], ["Al", 0.03, -2.98, 2.98], ["Al", 0.02, 2.98, -2.98], ["Al", -0.03, 2.98, 2.99], ["In", 3.0, -2.99, 0.04], ["In", 3.0, 2.99, -0.02], ["In", -3.01, 2.98, 0.03], ["In", 3.0, -0.03, 2.99], ["In", 3.0, 0.04, -3.0], ["In", -3.02, -2.99, -0.03], ["In", -3.01, 0.04, 2.99], ["In", -3.02, -0.02, -3.0]]}}}, "notes": {"on all the methods": ["Charges from +1 to −1 were calculated, in a supercell of 48 atoms whose images lie 10.3 Å apart. There, at one mean-value k-point, away from Γ, VASP relaxed 17 defect structures with PBEsol, and then, with r²SCAN+rVV10, the best at each charge that the defect held. A relaxation stops, often at its first step in the second functional, once it is predicted to gain under 4 meV more in the first or 8 meV in the second (16 after its first step), and that gain is counted. One that runs out of steps may have up to 50 meV left. The size correction (after Kumagai and Oba) uses a static permittivity of 13.6. Of the structures in PBEsol, 4 began from random distortions, at a charge of +1. Where PBEsol left other forms near the best there, the lowest few were relaxed in r²SCAN+rVV10 too. Last, one in PBEsol began from the best structure of a nearby charge. That stage found no clearly lower state that is counted.", "At a charge of +1, it has 4 As at 2.62 Å, where In had 4 As at 2.63 Å.", "Only the nearest neighbours are listed, so longer bonds may be left out.", "Every value leaves out spin–orbit coupling, which in r²SCAN+rVV10 narrows the host's gap by 0.10 eV (14%).", "The host was relaxed with its symmetry kept. On a coarser k-mesh that both codes took, VASP's gap with the supercell's PAW files differs from our DFT code's in HSE06 by −0.013 eV (−1.3%), and in DD-RSH-CAM by −0.074 eV (−6.4%). The conduction-band bottom is set by our DFT code's gap, so depths below it from VASP's cells would change by as much against VASP's own.", "DD-RSH-CAM's share of exact exchange comes from the electronic permittivity in r²SCAN, and wasn't made self-consistent. Fitted to the screening in the random-phase approximation on r²SCAN's bands, its inverse range is 1.17 Å⁻¹.", "The search can still miss a lower structure. In 91 settled defects of a random sample, twelve further random starting structures at each charge that they held lowered the least energy at some Fermi level by over 0.1 eV in 11, in r²SCAN's first supercell. The median of those falls was 0.4 eV (17% of the gap), and the largest 1.9 eV. Counting unstable charges too, 27 of 424 states fell by over 0.1 eV. This record's values include no such further random structures.", "To scale any error here, 0.1 eV is 9.6% of this crystal's gap in HSE06. The tests and other runs of ours that the methods' notes cite mostly used earlier builds of the programs."], "on r²SCAN+rVV10": ["Aligned by the mean electrostatic potential, HSE06's valence-band top lies 0.17 eV below r²SCAN+rVV10's, and its conduction-band bottom 0.13 eV above r²SCAN+rVV10's, whose gap is 0.74 eV with the supercell's settings. Unless it is said below, a deep level stays put while those edges move, so its depth changes by that edge's shift.", "With r²SCAN+rVV10, VASP also relaxed the states that are stable or nearly so in a larger supercell, of 96 atoms whose images lie 14.6 Å apart, and corrected them likewise. That changed their energies by +0.01 eV at +1. In that cell they and the perfect crystal were last relaxed with four k-points in place of one, which by itself changed their energies by up to 0.01 eV. The results include those changes, while the structures are the first cell's. Any other charge takes the change of the nearest one that was repeated. Counting from the valence-band top, the first cell alone gave (+1/0) shallow, under 0.01 eV from the conduction-band bottom by a hydrogen-like model.", "The level (+1/0) is shallow: no deeper state of its electron was found by a search that began in PBEsol, and a hydrogen-like model with a calculated band mass of 0.076 free-electron masses binds it by under 0.01 eV.", "These energies put the crystal 8 meV per atom above its competing phases of other formulas, which is within the functional's error, so it is taken as level with them, which narrows the chemical potentials' range or fixes them.", "With the Fermi level at the valence-band top, the formation energy is 2.87 eV at a charge of −1. By these runs that charge is never stable, and in a larger cell the defect may not keep it.", "With the Fermi level less than 0.65 eV above the valence-band top its energy is below zero, so it would form until it had pushed the Fermi level back.", "The chemical potentials rest on energies at 0 K in r²SCAN+rVV10, by our DFT code, of the elements, the host and any competing phases, each relaxed within its symmetry and searched for lower magnetic states in small cells. Those phases were picked from lists of known and predicted crystals by earlier calculations and learned potentials' estimates, so one may have been missed. Unmeasured cells that seem to be only the host with a little of the guest weren't counted.", "The formation energy depends only on the difference between the two chemical potentials, and other pairs may give the same."], "on HSE06": ["Our DFT code then relaxed the perfect cell and three of the defect's structures in HSE06, on the same lattice but without dispersion forces. The perfect cell's atoms hardly moved. The valence-band top and the gap of 1.04 eV are HSE06's by our DFT code for the crystal's own cell, whose atoms were relaxed likewise, but on a k-mesh and with its symmetry kept. That hardly changed the gap.", "At each structure's end our DFT code searched for a lower electronic state, with the net spin free. The atoms were held in that search, so it can miss a state that is lower only once they have moved. For the states that count it found none more than 0.03 eV lower.", "With r²SCAN+rVV10, VASP also relaxed the states that are stable or nearly so in a larger supercell, of 96 atoms whose images lie 14.6 Å apart, and corrected them likewise. That changed their energies by +0.01 eV at +1. In that cell they and the perfect crystal were last relaxed with four k-points in place of one, which by itself changed their energies by up to 0.01 eV. HSE06 wasn't run in that cell, and its energies at those charges are given the same changes. Any other charge takes the change of the nearest one that was repeated.", "As the Fermi level rises through the gap, the defect's charge goes from +1 to 0. (+1/0) is shallow: no deeper state of its electron was found, and a hydrogen-like model with a calculated band mass of 0.076 free-electron masses binds it by under 0.01 eV. No negative state was found to be stable in the gap.", "Counting from the valence-band top, the study from r²SCAN+rVV10's energies, in the same gap, has (+1/0) shallow, under 0.01 eV from the conduction-band bottom by a hydrogen-like model.", "The defect's own relaxation in HSE06 gained 0.00 eV at +1, 0.01 eV at 0 and 0.01 eV at −1.", "A shallow level's depth isn't the hybrid's own, since the model takes the mass and permittivity that the study in r²SCAN used."], "on DD-RSH-CAM": ["Our DFT code then relaxed the perfect cell and three of the defect's structures in DD-RSH-CAM, on the same lattice but without dispersion forces. The perfect cell's atoms hardly moved. The valence-band top and the gap of 1.15 eV are DD-RSH-CAM's by our DFT code for the crystal's own cell, whose atoms were relaxed likewise, but on a k-mesh and with its symmetry kept. That hardly changed the gap. DD-RSH-CAM's share of exact exchange falls from 100% at short range to 9% at long range, which is the inverse of the crystal's electronic permittivity, and is half way between at 0.4 Å.", "At each structure's end our DFT code searched for a lower electronic state, with the net spin free. The atoms were held in that search, so it can miss a state that is lower only once they have moved. For the states that count it found none more than 0.03 eV lower.", "With r²SCAN+rVV10, VASP also relaxed the states that are stable or nearly so in a larger supercell, of 96 atoms whose images lie 14.6 Å apart, and corrected them likewise. That changed their energies by +0.01 eV at +1. In that cell they and the perfect crystal were last relaxed with four k-points in place of one, which by itself changed their energies by up to 0.01 eV. DD-RSH-CAM wasn't run in that cell, and its energies at those charges are given the same changes. Any other charge takes the change of the nearest one that was repeated.", "As the Fermi level rises through the gap, the defect's charge goes from +1 to 0. (+1/0) is shallow: no deeper state of its electron was found, and a hydrogen-like model with a calculated band mass of 0.076 free-electron masses binds it by under 0.01 eV. No negative state was found to be stable in the gap.", "Counting from the valence-band top, the study from r²SCAN+rVV10's energies, in HSE06's gap of 1.0 eV, has (+1/0) shallow, under 0.01 eV from the conduction-band bottom by a hydrogen-like model.", "The defect's own relaxation in DD-RSH-CAM gained 0.00 eV at +1, 0.00 eV at 0 and 0.01 eV at −1.", "A shallow level's depth isn't the hybrid's own, since the model takes the mass and permittivity that the study in r²SCAN used."]}, "run_times": ["HSE06 single point, with a search for lower states, in our DFT code (48 atoms): 138 s on 8 vCPUs (AMD EPYC).", "HSE06 relaxation, with a search for lower states, in our DFT code, 4 runs (48 atoms): 60 to 517 s each on 8 vCPUs (AMD EPYC, Intel Xeon).", "HSE06 band edges of the host in our DFT code (8 atoms): 7 s on 16 vCPUs (AMD EPYC).", "HSE06 relaxation of the host's own cell in our DFT code (8 atoms): 22 s on 8 vCPUs (Intel Xeon).", "HSE06 band edges of the host in our DFT code (8 atoms): 18 s on 8 vCPUs (AMD EPYC).", "DD-RSH-CAM single point, with a search for lower states, in our DFT code (48 atoms): 179 s on 8 vCPUs (AMD EPYC).", "DD-RSH-CAM relaxation, with a search for lower states, in our DFT code, 4 runs (48 atoms): 82 to 599 s each on 8 vCPUs (AMD EPYC, Intel Xeon).", "DD-RSH-CAM band edges of the host in our DFT code (8 atoms): 8 s on 16 vCPUs (AMD EPYC).", "DD-RSH-CAM relaxation of the host's own cell in our DFT code (8 atoms): 57 s on 8 vCPUs (Intel Xeon).", "DD-RSH-CAM band edges of the host in our DFT code (8 atoms): 63 s on 8 vCPUs (Intel Xeon).", "HSE06 single point of a reference in our DFT code, 2 runs (1 to 2 atoms): 12 to 15 s each on 8 vCPUs (AMD EPYC).", "r²SCAN+rVV10 single point, with a search for lower states, in our DFT code, 2 runs (48 atoms): 31 to 44 s each on 8 vCPUs (AMD EPYC).", "r²SCAN+rVV10 single point of a reference in our DFT code, 2 runs (1 to 2 atoms): 3 to 8 s each on 8 vCPUs (AMD EPYC)."]}